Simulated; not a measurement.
{"formula": "AgRhF6", "space_group": "P-1", "property": "a calculation that gave no result", "of": {"calculation": "a fit to the energies of spin orders", "settings": {"transition": "Curie"}}, "method": {"name": "a fit to the energies of spin orders, for the crystal as relaxed in r²SCAN", "program": "The DFT code for the ground state"}, "notes": ["The remaining notes are on the crystal's structure and ground state.", "r²SCAN can choose the wrong magnetic order, or give one to a crystal that really has none."], "caution": "The crystal's structure or ground state is in some doubt; see the notes after the results.", "structure": {"cell": {"a": 4.983, "b": 5.032, "c": 5.539, "alpha": 113.14, "beta": 91.72, "gamma": 118.39}, "sites": [["Ag", "1a", 0, 0, 0], ["Rh", "1f", 0.5, 0, 0.5], ["F", "2i", 0.1266, 0.5792, 0.277], ["F", "2i", 0.2653, 0.1488, 0.7192], ["F", "2i", 0.4351, 0.1753, 0.2638]], "relaxed_in": "r²SCAN", "starting_structure": "a calculated one from the Materials Cloud three-dimensional crystals database, as copied in the data set Massive Atomic Diversity"}, "ground_state": {"method": "r²SCAN", "program": "dft", "energy_above_hull_meV_per_atom": 0, "magnetic_order": "ferromagnetic"}, "notes_on_the_results": {"notes": ["The calculation in r²SCAN gave no ordering temperature. The couplings were to be fitted to the energies of collinear orders. 12 runs were made, in cells of up to 32 atoms, of which 7 are left out, for moments that changed their sizes or directions. The k-meshes have 48 to 90 points. That leaves too few to fix the couplings, so there are no values. Spins that turn over or change size with their order don't follow a Heisenberg model.", "The remaining notes are on the crystal's structure and ground state.", "The crystal's relaxation began in space group R-3 with 8 atoms in the primitive cell, and didn't keep that symmetry.", "Without a U, the gap in r²SCAN of a compound with moments on an open d shell can be several times too narrow.", "The ground state leaves out spin–orbit coupling, which is strong on Rh, and can change or remove the moments, and with them the order and any gap."]}, "run_times": {"this_calculation": ["r²SCAN single point, 12 runs (spin-polarised): from 16 s (16 atoms, 90 k-points) to 83 s (32 atoms, 48 k-points) on 16 vCPUs, summing to 7.6 min."]}}